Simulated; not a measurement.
{"formula": "La2ONCl", "space_group": "C2/m", "property": "spin–orbit splittings at the band edges", "method": {"name": "r²SCAN with spin–orbit coupling", "program": "dft", "known_error": "In our tests on 11 semiconductors with no atom heavier than tellurium, r²SCAN's split-off energies were typically 5% under the measured ones (in Carrier and Wei, arXiv:cond-mat/0403409), while its gaps are usually too narrow, and its spin splittings have had only one test against measurement (Sakano et al., arXiv:1205.3005)."}, "notes": ["The bands, and so the gap, were made self-consistent with spin–orbit coupling, with no atom moved.", "The crystal has an inversion, which with time reversal keeps every level twofold, so no band's spins are split.", "Coordinates of k are in the reciprocal axes of the conventional cell.", "The remaining notes are on the crystal's structure and ground state.", "The gap in r²SCAN is typically 20 to 30% too narrow, by our tests."], "values": {"r²SCAN_gap_without_the_coupling_eV": 2.6, "r²SCAN_gap_with_the_coupling_eV": 2.59, "valence_top_at": "near k = (1, 0.43, −0.48)", "conduction_bottom_at": "Γ", "valence_spin_splitting_meV": 0, "valence_spin_splitting_coefficient_α_eV_Å": 0, "conduction_spin_splitting_meV": 0, "conduction_spin_splitting_coefficient_α_eV_Å": 0}, "structure": {"cell": {"a": 13.634, "b": 4.086, "c": 10.106, "beta": 128.63}, "sites": [["La", "4i", 0.0635, 0, 0.3103], ["La", "4i", 0.3301, 0, 0.9395], ["O", "4i", 0.4347, 0, 0.8027], ["N", "4i", 0.1361, 0, 0.9122], ["Cl", "4i", 0.3307, 0, 0.3871]], "relaxed_in": "r²SCAN", "starting_structure": "a calculated one from the Alexandria database"}, "ground_state": {"method": "r²SCAN", "program": "dft", "energy_above_hull_meV_per_atom": 32, "magnetic_order": "none"}, "notes_on_the_results": {"notes": ["Without the coupling, neither edge is a threefold level that lies clear of the other bands, so no split-off energy is given."]}, "run_times": {"this_property": ["r²SCAN+SOC single point with band energies (10 atoms, 48 k-points, with a search for the band edges over many further k-points): 9 s on 16 vCPUs (AMD EPYC)."]}}